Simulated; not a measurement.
{"formula": "ZnSn(SO4)2", "space_group": "R-3", "property": "band gap", "method": {"name": "HSE06, without phonons or spin–orbit coupling, but for the values that name the coupling", "program": "dft"}, "notes": ["HSE06's band edges were sought on its k-mesh, at points where the ground state's bands lie at or near their edges, and where its own levels pointed to a narrower gap. So a place that symmetry doesn't fix is usually taken from those bands, and is only rough.", "The change that spin–orbit coupling makes to the gap is from HSE06 made self-consistent with it.", "Coordinates of k are in the reciprocal axes of the conventional cell."], "values": {"band_gap_eV": 5.59, "gap_type": "indirect", "valence_top_at": "near k = (0.39, −0.09, 0.96)", "conduction_bottom_at": "zone-boundary point k = (0, 0, 1.5)", "least_direct_gap_eV": 6.07, "least_direct_gap_at": "zone-boundary point k = (0, 0, 1.5)", "band_gap_with_spin_orbit_eV": 5.51, "least_direct_gap_with_spin_orbit_eV": 5.98}, "structure": {"cell": {"a": 4.791, "c": 21.329}, "sites": [["Zn", "3a", 0, 0, 0], ["Sn", "3b", 0, 0, 0.5], ["S", "6c", 0, 0, 0.2534], ["O", "6c", 0, 0, 0.1835], ["O", "18f", 0.0079, 0.298, 0.7255]], "relaxed_in": "r²SCAN", "starting_structure": "a calculated one from the Alexandria database"}, "ground_state": {"method": "r²SCAN", "program": "dft", "energy_above_hull_meV_per_atom": 65, "band_gap_eV": 4.58, "band_gap_with_spin_orbit_eV": 4.5, "magnetic_order": "none"}, "notes_on_the_results": {"on_the_method": {"known_error": "In our tests on crystals other than halides to which it gave 4 to 6 eV, HSE06 missed 14 measured band gaps by 0.4 eV on average, nearly always too narrow, and 28 edges of absorption by as much, either way."}}, "run_times": {"this_property": ["HSE06 single point with band energies (12 atoms, 32 k-points, bands at 1 k-point): 10 s on 16 vCPUs (AMD EPYC).", "HSE06+SOC single point with band energies (12 atoms, 32 k-points, bands at 1 k-point): 63 s on 16 vCPUs (AMD EPYC).", "Together these used 19 vCPU-minutes."]}}